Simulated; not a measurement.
{"film": "amorphous In–Ga–Zn oxide (In:Ga:Zn = 5:1:6)", "defect": "one added H", "series": "Added H atoms in amorphous In–Ga–Zn oxide (In:Ga:Zn = 5:1:6), from site to site", "method": "Plane-wave PAW DFT in our DFT code, at the one k-point (¼, ¼, ¼) and at the film's own fixed lattice. r²SCAN found the structures, with the middle of a smooth cutoff at 330 eV in the searches and then at 540 eV. HSE06, DD-PBE0 and HISS are single points at those structures, at 510 eV. DD-PBE0 has 1/ε∞ = 0.256 of exact exchange, by the film's calculated ε∞, and HISS is a double range-separated hybrid. An even number of electrons was relaxed without spin, and then tested for a lower magnetic state in r²SCAN, but in the hybrids only at saddles with a narrow gap. \"HSE06, relaxed\" is no single point, but has each structure converged again in HSE06. At each charge DFT relaxed starting structures about the site, and for a full shell that stayed there a learned potential proposed more. The lowest form at the site was taken, which needn't be the lowest in the cell. Where hops were searched, it then settled, step by step, into any lower minimum that it reaches with its electrons kept, either over less than 0.2 eV or, if that minimum is no hop away, by a way no higher than its lowest hop. Values are for the settled form unless they say otherwise. H was searched throughout one sphere, of radius 3.5 Å about an O, so its forms lie at different places. At +1 it's a hydroxyl. At −1 it was searched as H⁻ on metal, and separately as a hydroxyl beside two electrons that metals trap within 4.2 Å of the H, and a level takes the lower of those in each method unless it says otherwise. That second search mostly began by drawing two metals together as the O between them made way. It had no learned potential, hops or settling, so how fast its form arises is unknown, and charge 0 wasn't started from it. A hop moves an O or H by over 1.5 Å to another site, or changes what an H is bonded to. It keeps any trapped electrons at every minimum and saddle on its way, and in r²SCAN has a barrier back of at least 0.15 eV. Its barrier is r²SCAN's highest saddle over the start, with no zero-point energy or correction for images. Where it has several, those within 0.1 eV of that one were tested too, and some lower ones, as where its prefactor is large. Its rate adds the waiting time over any of them that lengthens the wait by a quarter or more in some method. An untested one may still be the slowest. A rate is along that one way, and counts no time in any minimum but the start. A hop's end may fall further. A single hop may be undone, so these aren't the activation energies of diffusion. Climbing-image nudged elastic bands (NEBs) ran towards the likeliest neighbouring minima. A saddle was sought at each hump, and any that converged was relaxed down both sides, until saddles, or NEBs with no hump, joined the two ends, or a few rounds had run. The lowest hops found are given, with each sort of end in turn. Rates are from harmonic transition-state theory with quantum modes and no thermal expansion, times Skodje and Truhlar's tunnelling factor for a parabolic barrier. A prefactor is one saddle's rate divided by exp(−barrier/kT), so it includes the zero-point energy, which the barrier leaves out. Every method's rate has r²SCAN's prefactor, in which any other mode within 15 cm⁻¹ of zero counts as 15. The modes are the whole cell's, at the lower cutoff. Structures and charges are r²SCAN's. In, Ga and Zn count as bonded to O within 2.65, 2.35 and 2.5 Å, and to H within 2.45, 2.2 and 2.25. A bond to O is broken or made if it passes that by 0.15 Å on both sides. Coordinates are in Å from the O, the vacant site, the H or the middle of two H.", "film's_making": "The film is modelled by 7 cubic, periodic and stoichiometric cells of 162 atoms, with no surface and no hydrogen of their own. A learned potential cooled each from a melt, at 10 K/ps from 1,900 to 700 K, at no pressure. 1 more of this film's cells was dropped for beginning to crystallise. r²SCAN relaxed the cells to zero pressure, though a cube keeps a shear stress of about 1 GPa, and aged them: it put a vacancy (neutral, and +2) or a proton at each O, or a hydride beside each metal atom, relaxed, undid that and relaxed again, and kept any form that was over 0.04 eV lower with no O–O or metal–metal bond. A wider search can still find lower ones. A sputtered or ALD film isn't made so, and its structure may differ.", "known_errors": "At 34 sites r²SCAN's search was repeated with twice the effort and another seed. Of their 50 lowest barriers, 37 stayed within 0.05 eV. The rest moved by a median of 24%, and three several-fold, mostly as the defect began in another form. At the full cutoff and with opposite finite differences, 12 hops' r²SCAN prefactors moved by 0.08 of a decade (root mean square; 20%), but the harmonic approximation itself wasn't tested. Converged again in cells eight times as large, in r²SCAN at the lower cutoff, 61 barriers moved by 0.10 eV (root mean square; 12% of their mean), and most where the defect rearranges the film widely. Nine more had saddles whose filled level lay over r²SCAN's conduction edge or within 0.3 eV of it, and at least four of those ionised. Even with their electrons kept at the defect, the nine fell by 25% on average (17% in HSE06 at those structures), and two by over 75%. At the same structures, 31 r²SCAN barriers differed in VASP by 0.05 eV (root mean square; 6%). Against the RPA at the same structures, 36 barriers of defects with H were on average 12% lower in r²SCAN, and 7 to 8% in HSE06 and DD-PBE0, while HISS's scattered by 12%. For 24 of bare vacancies, the root mean square difference was 5% in HSE06 and DD-PBE0, 10% in r²SCAN and 14% in HISS. ", "lab_check": "We found no measurement of single hops in a film, or of H⁻'s, so only H⁺'s long-range diffusion was tested. For H⁺ in crystalline In₂O₃, HSE06's diffusivity at 450 °C was 6 times the measured one, within our bar of 30 times, but its activation energy was 44% (0.21 eV) too high, which misses our bar of 25%. In amorphous InGaZnO₄, HSE06's diffusivity (a geometric mean of eight cells) was off from four measured ones by a factor of 12 (from the logarithms' root mean square), within the bar of 30, being about 12 times too low at 100 °C and 19 times too high at 400. Its activation energy was 54% (0.44 eV) over the slope through those four, which misses the bar of 25%, and the other methods' were 46 to 68% over. The search was widened after the first comparison, in which HSE06 had a factor of 14 and 61%. The four are from one study, by way of a later paper's figure, of films rich in H whose ratio we took to be 1:1:1, and don't lie on one line: deuterium's slope up to 200 °C is 0.89 eV, and H's from 300 °C is 1.29. In crystalline ZnO, where we set no bar as measured slopes disagree, HSE06's diffusivity at 300 °C was about 85 times two measured ones, which traps may lower. Models of films' anneals and transistors' drift that were built on like calculations have missed their tests against measurements.", "cell": {"atoms": "In30 Ga6 Zn36 O90", "side_Å": 12.73, "film's_density_g/cm³": 6.14}, "site": "cell 7, site 139, an O that was chosen at random, apart from its cell's others", "charges": [{"charge": "+1", "start": {"hydrogen_is": "a hydroxyl", "hydrogen": [{"nearest_O_Å": 0.974, "next_O_Å": 2.02, "between_those_O_Å": 2.94, "nearest_O's_metals": "In at 2.23 Å (6 O), In at 2.30 Å (6 O), In at 2.48 Å (6 O)", "Bader_charge_e": 0.58}]}, "search": "13 relaxations at neighbouring places, 32 NEBs and 30 saddles, after pooling with another search in this cell", "hops": [{"hop": "the proton moves to another O", "saddles_on_the_way": 1, "H_moves_Å": [1.28], "film's_change": {"furthest_move": "In by 0.53 Å", "move_over_0.5_Å": "1 In", "bonds_broken": "1 In–O and 2 Zn–O", "bonds_made": "1 In–O and 1 Zn–O"}, "saddle": {"its_unstable_mode_moves_most": "H", "hydrogen": [{"nearest_O_Å": 1.186, "next_O_Å": 1.28, "between_those_O_Å": 2.4, "nearest_O's_metals": "In at 2.08 Å (5 O), Zn at 2.23 Å (5 O), In at 2.26 Å (5 O)", "Bader_charge_e": 0.61}], "atoms_within_3.5_Å_of_the_moving_H_xyz": "H 0.00 0.00 0.00; O -0.59 -0.25 1.00; O 0.08 0.14 -1.27; In -2.06 -0.12 -0.71; In 0.48 -1.64 2.11; O 2.43 1.32 0.53; O -0.42 2.51 1.50; Ga 1.32 2.00 1.83; Zn -1.82 1.27 2.06; In 1.84 -0.77 -2.28; Zn -0.84 3.10 -0.31; O 0.86 -3.06 0.61; O -2.44 2.09 -0.90; In 0.15 1.62 -3.02; O -3.31 0.23 0.92", "imaginary_wavenumber_cm⁻¹": 1014}, "end": {"hydrogen_is": "a hydroxyl", "hydrogen": [{"nearest_O_Å": 0.988, "next_O_Å": 1.82, "between_those_O_Å": 2.63, "nearest_O's_metals": "In at 2.10 Å (5 O), In at 2.32 Å (5 O), Zn at 2.40 Å (5 O)", "Bader_charge_e": 0.61}]}, "end_over_the_start_eV": {"r²SCAN": 0.7, "HSE06": 0.75, "DD-PBE0": 0.76, "HISS": 0.85, "HSE06, relaxed": 0.76}, "barrier_eV": {"r²SCAN": 0.85, "HSE06": 0.95, "DD-PBE0": 0.97, "HISS": 1.16, "HSE06, relaxed": 0.96}, "barrier's_range_across_methods": {"eV": 0.3, "percent_of_their_mean": 31}, "zero-point_change_eV": -0.16, "rates": {"100 °C": {"prefactor_THz": 3400.0, "log10_of_the_rate_per_second": {"r²SCAN": 4.0, "HSE06": 2.7, "DD-PBE0": 2.5, "HISS": -0.1, "HSE06, relaxed": 2.6}, "range_in_decades": 4.1, "H's_rate_over_D's": 3.2}, "250 °C": {"prefactor_THz": 1100.0, "log10_of_the_rate_per_second": {"r²SCAN": 6.8, "HSE06": 5.9, "DD-PBE0": 5.7, "HISS": 3.9, "HSE06, relaxed": 5.8}, "range_in_decades": 2.9, "H's_rate_over_D's": 2.5}, "400 °C": {"prefactor_THz": 600.0, "log10_of_the_rate_per_second": {"r²SCAN": 8.4, "HSE06": 7.6, "DD-PBE0": 7.5, "HISS": 6.1, "HSE06, relaxed": 7.6}, "range_in_decades": 2.3, "H's_rate_over_D's": 2.2}}}, {"hop": "the proton moves to another O", "saddles_on_the_way": 2, "H_moves_Å": [2.0], "film's_change": {"furthest_move": "Zn by 1.19 Å", "move_over_0.5_Å": "3 Zn, 1 Ga and 4 O", "bonds_broken": "1 In–O, 1 Ga–O and 3 Zn–O", "bonds_made": "1 Ga–O and 6 Zn–O"}, "saddle": {"its_unstable_mode_moves_most": "H", "hydrogen": [{"nearest_O_Å": 1.198, "next_O_Å": 1.28, "between_those_O_Å": 2.47, "nearest_O's_metals": "Ga at 1.85 Å (4 O), Zn at 1.99 Å (4 O), Zn at 2.24 Å (5 O)", "Bader_charge_e": 0.6}], "atoms_within_3.5_Å_of_the_moving_H_xyz": "H 0.00 0.00 0.00; O -0.21 0.79 0.88; O -0.02 -0.76 -1.03; Zn -1.04 2.14 -0.32; In -1.97 -1.34 -0.34; O -1.11 -1.58 1.59; Ga 1.31 0.93 1.92; O 0.55 2.25 -1.48; O -2.54 0.92 -0.75; O 2.68 0.43 0.79; In 0.16 0.65 -2.81; Zn 2.33 1.51 -0.84; Zn -1.86 0.14 2.25; O 2.34 0.29 -2.39; In 1.91 -1.82 -2.20", "imaginary_wavenumber_cm⁻¹": 936}, "end": {"hydrogen_is": "a hydroxyl", "hydrogen": [{"nearest_O_Å": 1.014, "next_O_Å": 1.52, "between_those_O_Å": 2.48, "nearest_O's_metals": "Ga at 1.89 Å (4 O), Zn at 2.03 Å (4 O), Zn at 2.28 Å (5 O)", "Bader_charge_e": 0.62}]}, "end_over_the_start_eV": {"r²SCAN": 0.66, "HSE06": 0.65, "DD-PBE0": 0.66, "HISS": 0.81, "HSE06, relaxed": 0.67}, "barrier_eV": {"r²SCAN": 1.04, "HSE06": 1.14, "DD-PBE0": 1.15, "HISS": 1.34, "HSE06, relaxed": 1.14}, "barrier's_range_across_methods": {"eV": 0.3, "percent_of_their_mean": 26}, "zero-point_change_eV": -0.15, "rates": {"100 °C": {"prefactor_THz": 1700.0, "log10_of_the_rate_per_second": {"r²SCAN": 1.2, "HSE06": -0.1, "DD-PBE0": -0.3, "HISS": -2.8, "HSE06, relaxed": -0.2}, "range_in_decades": 4.0, "H's_rate_over_D's": 3.5}, "250 °C": {"prefactor_THz": 610.0, "log10_of_the_rate_per_second": {"r²SCAN": 4.8, "HSE06": 3.8, "DD-PBE0": 3.7, "HISS": 1.9, "HSE06, relaxed": 3.8}, "range_in_decades": 2.9, "H's_rate_over_D's": 2.7}, "400 °C": {"prefactor_THz": 350.0, "log10_of_the_rate_per_second": {"r²SCAN": 6.8, "HSE06": 6.0, "DD-PBE0": 5.9, "HISS": 4.5, "HSE06, relaxed": 6.0}, "range_in_decades": 2.2, "H's_rate_over_D's": 2.2}}}, {"hop": "the proton moves to another O", "saddles_on_the_way": 4, "H_moves_Å": [4.02], "film's_change": {"furthest_move": "Zn by 1.62 Å", "move_over_0.5_Å": "4 Zn, 1 Ga and 5 O", "bonds_broken": "1 In–O, 1 Ga–O and 8 Zn–O", "bonds_made": "3 In–O, 1 Ga–O and 7 Zn–O"}, "saddle": {"its_unstable_mode_moves_most": "H", "hydrogen": [{"nearest_O_Å": 1.197, "next_O_Å": 1.27, "between_those_O_Å": 2.41, "nearest_O's_metals": "Zn at 2.11 Å (4 O), In at 2.12 Å (6 O), Zn at 2.27 Å (5 O), In at 2.48 Å (6 O)", "Bader_charge_e": 0.6}], "atoms_within_3.5_Å_of_the_moving_H_xyz": "H 0.00 0.00 0.00; O 0.83 -0.54 -0.68; O -0.69 0.98 0.41; In 1.54 1.46 -0.55; Zn -1.59 0.92 -1.36; Zn 0.63 -2.46 0.17; O -1.26 -2.50 0.46; O -0.12 2.09 -1.97; O -1.71 -0.76 -2.26; O 0.30 -0.74 2.82; Zn 0.06 -1.60 -2.53; O 2.67 1.01 1.21; In -1.51 -1.59 2.39; In -2.38 1.78 1.45; O 2.42 -2.13 0.86; Zn -2.66 -1.93 -0.99", "imaginary_wavenumber_cm⁻¹": 1058}, "end": {"hydrogen_is": "a hydroxyl", "hydrogen": [{"nearest_O_Å": 0.97, "next_O_Å": 2.33, "between_those_O_Å": 3.21, "nearest_O's_metals": "In at 2.11 Å (6 O), In at 2.24 Å (6 O), Zn at 2.28 Å (5 O)", "Bader_charge_e": 0.59}]}, "end_over_the_start_eV": {"r²SCAN": 0.66, "HSE06": 0.72, "DD-PBE0": 0.74, "HISS": 0.9, "HSE06, relaxed": 0.74}, "barrier_eV": {"r²SCAN": 1.21, "HSE06": 1.31, "DD-PBE0": 1.33, "HISS": 1.61, "HSE06, relaxed": 1.32}, "barrier's_range_across_methods": {"eV": 0.4, "percent_of_their_mean": 29}, "zero-point_change_eV": -0.22, "rates": {"100 °C": {"prefactor_THz": 120000.0, "log10_of_the_rate_per_second": {"r²SCAN": 0.7, "HSE06": -0.6, "DD-PBE0": -0.9, "HISS": -4.6, "HSE06, relaxed": -0.7}, "range_in_decades": 5.3, "H's_rate_over_D's": 5.9}, "250 °C": {"prefactor_THz": 19000.0, "log10_of_the_rate_per_second": {"r²SCAN": 4.6, "HSE06": 3.7, "DD-PBE0": 3.5, "HISS": 0.8, "HSE06, relaxed": 3.6}, "range_in_decades": 3.8, "H's_rate_over_D's": 3.4}, "400 °C": {"prefactor_THz": 8100.0, "log10_of_the_rate_per_second": {"r²SCAN": 6.9, "HSE06": 6.1, "DD-PBE0": 5.9, "HISS": 3.9, "HSE06, relaxed": 6.1}, "range_in_decades": 3.0, "H's_rate_over_D's": 2.6}}, "notes": ["Its prefactor is unusually large, as the modes are much softer at the saddle. The harmonic rate may be too high, or another of its saddles may limit it."]}]}, {"charge": "−1", "start": {"hydrogen_is": "H on metal", "hydrogen": [{"nearest_O_Å": 2.581, "its_metals": "In at 1.87 Å (5 O), In at 2.08 Å (6 O)", "Bader_charge_e": -0.47}]}, "search": "22 relaxations at neighbouring places, 13 NEBs and 16 saddles", "ionising": "It can give electrons to the conduction band, as it becomes a hydroxyl. In r²SCAN the lowest such way found has its top 0.98 eV over the start. That is only an upper bound, and has no rate, since the band lies well over its true edge at this k-point.", "hops": [{"hop": "H moves among the metals", "saddles_on_the_way": 1, "H_moves_Å": [2.3], "film's_change": {"furthest_move": "O by 1.64 Å", "move_over_0.5_Å": "5 O and 1 In", "bonds_broken": "3 In–O and 2 Zn–O", "bonds_made": "5 In–O and 2 Zn–O"}, "saddle": {"its_unstable_mode_moves_most": "H", "hydrogen": [{"nearest_O_Å": 2.51, "its_metals": "Zn at 1.72 Å (4 O), In at 2.26 Å (5 O)", "Bader_charge_e": -0.48}], "atoms_within_3.5_Å_of_the_moving_H_xyz": "H 0.00 0.00 0.00; Zn -0.81 1.51 -0.11; In -1.62 -1.55 -0.30; Ga 1.07 0.54 2.00; O 0.60 1.87 -1.57; O 2.39 -0.08 0.80; O -0.71 1.16 2.14; O -2.42 0.48 -0.74; Zn 2.28 1.03 -0.81; O -1.02 -1.83 1.67; O -0.10 -2.55 -1.30; Zn -2.20 -0.16 2.26; In 0.33 0.43 -3.11; O 2.32 -0.21 -2.38", "imaginary_wavenumber_cm⁻¹": 150}, "end": {"hydrogen_is": "H on metal", "hydrogen": [{"nearest_O_Å": 2.48, "its_metals": "Ga at 1.68 Å (4 O), Zn at 1.69 Å (3 O)", "Bader_charge_e": -0.47}]}, "end_over_the_start_eV": {"r²SCAN": 0.24, "HSE06": 0.23, "DD-PBE0": 0.23, "HISS": 0.2, "HSE06, relaxed": 0.24}, "barrier_eV": {"r²SCAN": 0.84, "HSE06": 0.86, "DD-PBE0": 0.87, "HISS": 0.99, "HSE06, relaxed": 0.86}, "barrier's_range_across_methods": {"eV": 0.15, "percent_of_their_mean": 17}, "zero-point_change_eV": -0.05, "rates": {"100 °C": {"prefactor_THz": 210.0, "log10_of_the_rate_per_second": {"r²SCAN": 3.0, "HSE06": 2.7, "DD-PBE0": 2.6, "HISS": 1.0, "HSE06, relaxed": 2.7}, "range_in_decades": 2.0, "H's_rate_over_D's": 1.2}, "250 °C": {"prefactor_THz": 180.0, "log10_of_the_rate_per_second": {"r²SCAN": 6.2, "HSE06": 6.0, "DD-PBE0": 5.9, "HISS": 4.8, "HSE06, relaxed": 5.9}, "range_in_decades": 1.5, "H's_rate_over_D's": 1.1}, "400 °C": {"prefactor_THz": 170.0, "log10_of_the_rate_per_second": {"r²SCAN": 8.0, "HSE06": 7.8, "DD-PBE0": 7.7, "HISS": 6.8, "HSE06, relaxed": 7.8}, "range_in_decades": 1.1, "H's_rate_over_D's": 1.1}}}, {"hop": "H moves among the metals", "saddles_on_the_way": 1, "H_moves_Å": [3.13], "film's_change": {"furthest_move": "O by 1.71 Å", "move_over_0.5_Å": "2 O and 1 Zn", "bonds_broken": "1 In–O and 2 Zn–O", "bonds_made": "2 In–O and 1 Zn–O"}, "saddle": {"its_unstable_mode_moves_most": "H", "hydrogen": [{"nearest_O_Å": 2.463, "its_metals": "In at 1.91 Å (5 O), Zn at 1.93 Å (4 O), Zn at 2.02 Å (3 O)", "Bader_charge_e": -0.46}], "atoms_within_3.5_Å_of_the_moving_H_xyz": "H 0.00 0.00 0.00; In 1.10 -1.39 -0.73; Zn -0.07 0.07 1.93; Zn -1.41 1.17 -0.84; O -1.49 -1.21 1.54; Zn 1.80 1.69 -0.06; O 0.04 2.46 -0.48; O 1.76 0.75 1.63; O -0.93 -1.93 -1.48; O 1.04 -0.14 -2.41; Ga -2.16 -1.74 -0.13; O -2.66 1.13 0.65; O -0.56 1.91 2.70; O 0.78 -3.21 0.76; O -1.91 0.83 -2.68", "imaginary_wavenumber_cm⁻¹": 66}, "end": {"hydrogen_is": "H on metal", "hydrogen": [{"nearest_O_Å": 2.258, "its_metals": "Zn at 1.63 Å (3 O), Ga at 1.72 Å (4 O)", "Bader_charge_e": -0.48}]}, "end_over_the_start_eV": {"r²SCAN": 0.58, "HSE06": 0.55, "DD-PBE0": 0.56, "HISS": 0.58, "HSE06, relaxed": 0.55}, "barrier_eV": {"r²SCAN": 1.35, "HSE06": 1.32, "DD-PBE0": 1.33, "HISS": 1.43}, "barrier's_range_across_methods": {"eV": 0.11, "percent_of_their_mean": 8}, "zero-point_change_eV": -0.04, "rates": {"100 °C": {"prefactor_THz": 110.0, "log10_of_the_rate_per_second": {"r²SCAN": -4.2, "HSE06": -3.8, "DD-PBE0": -3.9, "HISS": -5.2}, "range_in_decades": 1.4, "H's_rate_over_D's": 1.1}, "250 °C": {"prefactor_THz": 95.0, "log10_of_the_rate_per_second": {"r²SCAN": 1.0, "HSE06": 1.2, "DD-PBE0": 1.2, "HISS": 0.2}, "range_in_decades": 1.0, "H's_rate_over_D's": 1.1}, "400 °C": {"prefactor_THz": 90.0, "log10_of_the_rate_per_second": {"r²SCAN": 3.9, "HSE06": 4.1, "DD-PBE0": 4.0, "HISS": 3.3}, "range_in_decades": 0.8, "H's_rate_over_D's": 1.1}}, "notes": ["At the saddle, a run in relaxed HSE06 failed."]}]}], "note_on_the_runs": "A run of rough relaxations has up to four, with the time of all and the steps of the longest.", "run_times": ["rough r²SCAN relaxations of a search, in our DFT code, 4 runs (163 atoms): 400 to 641 s each on 4 vCPUs (AMD EPYC, Intel Xeon).", "rough r²SCAN relaxations of a search, in our DFT code, 6 runs (163 atoms): 135 to 530 s each on 8 vCPUs (AMD EPYC).", "rough r²SCAN bands, with their saddles and descents, in our DFT code, 45 runs (163 atoms): 129 to 3,768 s each on 8 vCPUs (AMD EPYC, Intel Xeon).", "a rough r²SCAN saddle and its descents, in our DFT code (163 atoms): 601 s on 4 vCPUs (Intel Xeon).", "r²SCAN saddle search and single point, in our DFT code, 6 runs (163 atoms): 192 to 779 s each on 8 vCPUs (AMD EPYC, Intel Xeon).", "single points in HSE06, DD-PBE0, HISS, with the search for lower states, in our DFT code, 6 runs (163 atoms): 37 to 43 s each on one H100.", "HSE06 saddle search and single point, in our DFT code, 3 runs (163 atoms): 30 to 33 s each on one H100.", "r²SCAN relaxation and single point, in our DFT code, 5 runs (163 atoms): 156 to 270 s each on 8 vCPUs (AMD EPYC).", "HSE06 relaxation and single point, in our DFT code, 3 runs (163 atoms): 22 to 44 s each on one H100.", "the whole cell's rough r²SCAN force constants, by finite differences, in our DFT code, 4 runs (163 atoms): 169 to 199 s each on one H100.", "single points in HSE06, DD-PBE0, HISS, with the search for lower states, in our DFT code, 4 runs (163 atoms): 36 to 38 s each on one H200.", "HSE06 saddle search and single point, in our DFT code (163 atoms): 27 s on one H200.", "HSE06 relaxation and single point, in our DFT code, 2 runs (163 atoms): 20 s each on one H200.", "the whole cell's rough r²SCAN force constants, by finite differences, in our DFT code, 3 runs (163 atoms): 158 to 198 s each on one H200."]}